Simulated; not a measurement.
{"formula": "K3La2CeSe6", "space_group": "C2/m", "property": "band gap", "method": {"name": "HSE06, without phonons or spin–orbit coupling", "program": "dft", "known_error": "We have no test on such magnets, and in our tests on 44 magnetic insulators of 3d metals HSE06 missed the measured gap by 0.7 eV on average."}, "notes": ["The least direct gap is taken within one spin.", "Coordinates of k are in the reciprocal axes of the conventional cell.", "The remaining notes are on the crystal's structure and ground state.", "r²SCAN leaves the 4f electron of trivalent Ce at the Fermi level, which can make an insulator a metal. A partly filled 4f shell has several states in r²SCAN, and a calculation can end in one that is up to 0.1 eV per atom above the lowest.", "r²SCAN+rVV10 can choose the wrong magnetic order, or give one to a crystal that really has none."], "caution": "The crystal's structure or ground state is in some doubt; see the notes after the results.", "structure": {"cell": {"a": 7.62, "b": 13.2, "c": 7.953, "beta": 108.63}, "sites": [["K", "2a", 0, 0, 0], ["K", "4g", 0, 0.3332, 0], ["La", "4h", 0, 0.1666, 0.5], ["Ce", "2d", 0, 0.5, 0.5], ["Se", "4i", 0.2409, 0, 0.715], ["Se", "8j", 0.2371, 0.3346, 0.715]], "relaxed_in": "r²SCAN+rVV10", "starting_structure": "a calculated one from the Alexandria database"}, "values": {"band_gap_eV": 2.98, "gap_type": "between opposite spins", "valence_top_at": "Γ", "conduction_bottom_at": "zone-boundary point k = (0, 1, 0)", "least_direct_gap_eV": 3.18, "least_direct_gap_at": "zone-boundary point k = (0, 1, 0)"}, "ground_state": {"method": "r²SCAN+rVV10", "program": "dft", "energy_above_hull_meV_per_atom": 0, "band_gap_eV": 1.04, "magnetic_order": "ferromagnetic", "kind_of_order_is_decided_in_this_method": false}, "notes_on_the_results": {"notes": ["The valence top is in the minority spin, and the conduction bottom in the other.", "The remaining notes are on the crystal's structure and ground state.", "The magnetic order is undecided, since the lowest states are too close to rank with confidence. The spins lie 7.6 Å or more apart and hardly couple, so they would be paramagnetic at all but the lowest temperatures."]}, "run_times": {"this_property": ["HSE06 single point with band energies, with its SCF unconverged (12 atoms, 3×3×3 k-mesh, bands at 5 k-points, spin-polarised): 2.5 min on 16 vCPUs (Intel Xeon).", "HSE06 single point with band energies (12 atoms, 3×3×3 k-mesh, bands at 5 k-points, spin-polarised): 5.3 min on 16 vCPUs (Intel Xeon).", "Together these used 2.1 vCPU-hours."]}}